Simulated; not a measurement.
{"formula": "Sr2InTaO6", "space_group": "C2/m", "property": "point defect", "of": {"defect": "La on Sr's site"}, "method": {"name": "r²SCAN supercell at one k-point, searched from several starting structures in PBEsol, corrected for its size, and set against HSE06's band edges", "program": "VASP 6.6.1, with our DFT code for the band edges and the permittivity, and pydefect 0.10.1 for the correction", "known_error": "Twenty donors' levels were 0.15 eV from measured ones on average, but the seven deeper than 0.1 eV were 0.4 off and the worst 1.4; formation energies were 0.5 eV off for Schottky and Frenkel pairs, nearly all in halides, and a like calculation of neutral oxygen vacancies was 0.8 eV off."}, "notes": ["Charges from +1 to −3 were calculated, in a supercell of 60 atoms whose images lie 9.9 Å apart. There, at one mean-value k-point, away from Γ, VASP relaxed 19 defect structures with PBEsol, and then, with r²SCAN, the best at each charge that the defect held. A relaxation stops, often at its first step in the second functional, once it is predicted to gain under 4 meV more in the first or 8 meV in the second, and that gain is counted. One that runs out of steps may have up to 50 meV left. The size correction (after Kumagai and Oba) uses a static permittivity of 18 to 32 by axis.", "The band edges are HSE06's, by our DFT code, 5.7 eV apart. Aligned by the mean electrostatic potential, HSE06's valence-band top lies 0.75 eV below r²SCAN's, and its conduction-band bottom 0.30 eV above r²SCAN's, whose gap is 4.67 eV with the supercell's settings. These values leave out spin–orbit coupling, which narrows the ground state's gap by 0.02 eV. Unless it is said below, a deep level stays put while those edges move, so its depth changes by that edge's shift.", "Only the nearest neighbours are listed, so longer bonds may be left out.", "The remaining notes are on the crystal's structure and ground state.", "In a wide-gap oxide of Ti, V, Nb, Ta, Mo or W, the gap in r²SCAN is typically 0 to 15% below the measured edge of absorption, by our tests."], "caution": "Some of these results are doubtful; see the notes after them.", "values": {"stable_charges": null, "transition_levels": null, "formation_energy_with_fermi_level_at_valence_band_top_eV": null, "formation_energy_with_fermi_level_in_mid_gap_eV": null}, "structure": {"cell": {"a": 9.923, "b": 5.746, "c": 5.785, "beta": 125.39}, "sites": [["Sr", "4i", 0.2495, 0, 0.7412], ["In", "2a", 0, 0, 0], ["Ta", "2d", 0, 0.5, 0.5], ["O", "4i", 0.261, 0, 0.1848], ["O", "8j", 0.0415, 0.2585, 0.3029]], "relaxed_in": "r²SCAN", "starting_structure": "a calculated one from the Materials Project"}, "ground_state": {"method": "r²SCAN", "program": "our DFT code", "energy_above_hull_meV_per_atom": 0, "magnetic_order": "none"}, "notes_on_the_results": {"notes": ["The defect's levels aren't settled, since at a charge of −2 and −3 the whole cell rearranged. Started from the same rearrangement, the perfect supercell gains nothing that matters in PBEsol, so the rearrangement is the defect's own, and reaches too far for this cell.", "The study goes on without counting those runs of the defect, so none of the numbers below is settled. That leaves no calculated state at a charge of −2 and −3, though one there may be stable. It may lie far lower, so any formation energy below may be far too high, and any charge beyond those that were calculated is a guess. As the Fermi level rises through the gap, the defect's charge goes from +1 to 0, then −1. (+1/0) lies 5.08 eV above the valence-band top and 0.65 eV below the conduction-band bottom: its electron traps itself on a single Ta (one with 6 O neighbours). That comes from the closed shell's own orbital, counted from the band edge, which avoids the self-interaction that spreads such a carrier. This level moves with that edge, so HSE06's shift is no part of its depth. (0/−1) lies 5.15 eV above the valence-band top and 0.57 eV below the conduction-band bottom. A missing state could only deepen the donor level.", "At a charge of +1, it has 7 O at 2.42 to 2.89 Å, where Sr had 7 O at 2.50 to 2.92 Å. At a charge of −1, it has 7 O at 2.30 to 2.93 Å, where Sr had 7 O at 2.50 to 2.92 Å, and one O atom has moved 0.9 Å towards the defect's site. At a charge of 0 the defect has the trapped electron. 58% of its orbital is on one Ta, with 20% on one La nearby. The Ta's 6 bonds to O, of 1.97 to 2.01 Å, lengthen by between 0.03 and 0.06 Å.", "Formation energy, not settled: −0.52 eV with the Fermi level in mid-gap (−3.38 eV at the valence-band top and 1.12 eV at the conduction-band bottom), under the conditions of growth that favour the defect most, with chemical potentials, counted from the elements at 0 K, of −4.85 eV for La and −3.63 eV for Sr, in equilibrium with elemental In, solid InO from Alexandria, solid La₃TaO₇ from the Materials Project and solid LaTaO₄ from the Materials Project. Where the energy is below zero, the defect would form until it had moved the Fermi level.", "At a charge of 0 the defect can capture a hole from the valence-band top, which frees 5.08 eV. Its luminescence isn't settled, since its levels aren't, so these numbers are only for information. The atoms then move, by 4.1 amu^½ Å in mass-weighted distance, and give 1.05 eV to phonons, so the emission peaks at 4.02 eV. Of that relaxation, 0.41 eV is the correction for the cell's size, mostly for the ions' polarisation beyond it. The motion and its forces are only those within the cell. By the forces that set off that motion, the phonons' mean energy is 67 meV, and so the Huang–Rhys factor is 16. That makes the band 0.63 eV wide at half its height in the cold, and 0.67 eV at 300 K. The two states' parabolas cross 3.8 eV up, which is the classical barrier to capture without light. Any error in HSE06's gap passes into these energies.", "At a charge of −1, −2 and −3 at least one starting structure didn't settle, or rearranged the whole cell, and is left out. Where La has a partly filled d or f shell, its levels are less sure, since r²SCAN misplaces such a shell.", "These further numbers aren't settled. States at a charge of −2 and −3 aren't counted, since the whole cell rearranged. If they are counted, then by r²SCAN's own states, at +1, 0, −1, −2 and −3, without the trapped one, (+1/−3) lies 0.79 eV below the conduction-band bottom, and the uncounted state at a charge of −2 misses being stable by 0.84 eV.", "Another form of this crystal is 4 meV per atom lower, so this one may be unstable to a distortion that this supercell can't hold."]}, "run_times": {"this_property": ["Our DFT code, r²SCAN single point (10 atoms, 4×4×4 k-mesh): 10 s on 4 vCPUs (AMD EPYC).", "Our DFT code, HSE06 single point with band energies (10 atoms, 48 k-points, bands at 4 k-points): 37 s on 16 vCPUs (AMD EPYC).", "Our DFT code, r²SCAN single point with band energies (10 atoms, 5×5×5 k-mesh, bands at 4 k-points): 11 s on 4 vCPUs (AMD EPYC).", "Our DFT code, r²SCAN DFPT Γ-point phonons, permittivity and Born charges with their ground state (10 atoms, 4×4×4 k-mesh, further k-points of its own for the field's response): 16 s on 16 vCPUs (AMD EPYC).", "pydefect, finite-size charge corrections, 28 runs: 2 to 5 s each on 4 vCPUs, summing to 89 s.", "Its runs, timed or not, include those on the perfect crystal, and any on an element, but not those behind its hull of competing phases."]}}